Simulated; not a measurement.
{"formula": "BaPdAs2", "space_group": "Cmcm", "property": "surface energy and work function", "of": {"face": "(0 1 0)", "termination": "As, with Ba at 1.17 Å beneath it as cut"}, "method": {"name": "r²SCAN on a slab", "program": "dft", "known_error": "In our r²SCAN tests, work functions were 0.2 eV too low on average and up to 0.7 (37 faces of 16 crystals), and five elements' mean surface energies within 21% of measurement; compounds' are untested."}, "notes": ["The surface stress is rough: in our test on one face of a metal, it went from 0.8 to 1.9 N/m with the mesh and the thickness.", "The cut breaks 18.4 Ba–As (3.43 Å) and 9.2 As–As (2.66 Å) bonds per nm², for the two new faces together.", "The slab is bare and stoichiometric. A learned potential (PET-OMat) chose its cut and starting positions, from which r²SCAN relaxed it. A reconstruction may have been missed, and no other thickness was tried."], "values": {"surface_energy_J_per_m2": 0.88, "work_function_eV": 4.45, "tensile_surface_stress_averaged_over_directions_N_per_m": 0.3, "outer_atoms_move_out_from_slab_middle_A": {"As": -0.23}}, "structure": {"cell": {"a": 4.727, "b": 17.349, "c": 4.608}, "sites": [["Ba", "4c", 0, 0.1055, 0.25], ["Pd", "4c", 0, 0.3126, 0.25], ["As", "4c", 0, 0.4619, 0.25], ["As", "4c", 0, 0.7498, 0.25]], "relaxed_in": "r²SCAN", "starting_structure": "a calculated one from the Materials Project", "slab": {"atoms": 16, "thickness_A": 17.3, "surface_cell": {"a": 4.61, "b": 4.73, "gamma": 90.0}}}, "ground_state": {"method": "r²SCAN", "program": "dft", "energy_above_hull_meV_per_atom": 0, "magnetic_order": "none"}, "run_times": {"this_property": ["The learned potential PET-OMat, first guess at the structure, which DFT may not use (8 atoms): 11 s on 4 vCPUs (Intel Xeon).", "The learned potential PET-OMat, screening and relaxations of candidate slabs, 3 runs (at most 112 atoms): from 33 s (1 face) to 2.4 min (13 faces) on 16 vCPUs, summing to 3.7 min.", "r²SCAN relaxation in a fixed cell, 3 runs (cell with vacuum, 5 steps): from 28 s (16 atoms, 64 k-points) to 52 s (24 atoms, 64 k-points) on 16 vCPUs (AMD EPYC), summing to 1.9 min.", "r²SCAN single point, 6 runs: from 14 s (8 atoms, 1,152 k-points) to 58 s (24 atoms, 84 k-points, cell with vacuum) on 16 vCPUs (AMD EPYC), summing to 3.3 min.", "Together these used 2.4 vCPU-hours.", "These runs were for 3 cuts of its faces together."]}}